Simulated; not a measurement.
{"formula": "Sr2Rh4AgSn3", "space_group": "P-4m2", "property": "Mössbauer parameters", "of": {"nucleus": "119Sn"}, "method": {"name": "r²SCAN", "program": "dft", "known_error": "In our tests its isomer shifts missed 27 measured ones by 0.12 mm/s on average, and its splittings were typically a quarter off, and too large for tin(II)."}, "notes": ["The parameters are for atoms at rest. Velocities are for the γ ray of 23.87 keV. The splitting has the sign of eQVzz, for the excited level's tabulated quadrupole moment Q of −132 mb (Stone, IAEA, INDC(NDS)-0833, 2021). A site's number counts its element's sites in the structure's order.", "The isomer shift is against CaSnO₃ or SnO₂, from the density at the nucleus by a straight line that is fitted to the measured shifts of 27 sites. How well it ranks similar crystals hasn't been tested.", "Spin–orbit coupling is left out, which can move the gradients at and beside Sn. In our tests it moved some heavy elements' by next to nothing, and Bi's in Bi₂Se₃ by over half."], "values": {"sites": {"Sn1": {"isomer_shift_mm_per_s": 1.86, "quadrupole_splitting_mm_per_s": 0.42, "Vzz_1e21_V_per_m2": -5.1, "asymmetry": 0, "Vzz_axis": "along c"}, "Sn2": {"isomer_shift_mm_per_s": 1.7, "quadrupole_splitting_mm_per_s": 0.76, "Vzz_1e21_V_per_m2": -9.12, "asymmetry": 0.06, "Vzz_axis": "along c (towards a neighbouring Rh)"}}, "mean_isomer_shift_mm_per_s": 1.75}, "structure": {"cell": {"a": 4.473, "c": 10.884}, "sites": [["Sr", "2g", 0, 0.5, 0.252], ["Rh", "1a", 0, 0, 0], ["Rh", "1b", 0.5, 0.5, 0], ["Rh", "2g", 0, 0.5, 0.6359], ["Ag", "1c", 0.5, 0.5, 0.5], ["Sn", "1d", 0, 0, 0.5], ["Sn", "2g", 0, 0.5, 0.8748]], "relaxed_in": "r²SCAN", "starting_structure": "a calculated one from the Alexandria database"}, "ground_state": {"method": "r²SCAN", "program": "dft", "energy_above_hull_meV_per_atom": 30, "magnetic_order": "none"}, "notes_on_the_results": {"notes": ["By Löwdin's projections, Sn1's valence shell holds 1.38 s and 2.72 p electrons, of which the p orbital along the axis of Vzz holds 0.93 electrons, and the two across it 0.90 each on average; Sn2's valence shell holds 1.30 s and 2.74 p electrons, of which the p orbital along the axis of Vzz holds 0.96 electrons, and the two across it 0.89 each on average. These counts move charge from anions to cations, so they compare only between sites with like neighbours, and to about 0.03 electron. In our tests an imbalance of under 0.2 electron followed the gradient poorly. In a few test crystals an s electron was worth about +3.6 mm/s of shift, and a p electron −0.4."]}, "run_times": {"this_property": ["r²SCAN single point with electric field gradients (10 atoms, 1,960 k-points): 35 s on 16 vCPUs (AMD EPYC).", "r²SCAN single point with electric field gradients (10 atoms, 784 k-points): 59 s on 4 vCPUs (AMD EPYC).", "r²SCAN single point (10 atoms, 384 k-points): 45 s on 4 vCPUs (AMD EPYC).", "Together these used 16 vCPU-minutes."]}}